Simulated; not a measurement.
{"formula": "Ag3MnCl8", "space_group": "C2/m", "property": "magnetic ground state among collinear orders", "method": {"name": "r²SCAN+U+rVV10 (U = 1.7 eV on Mn)", "program": "dft", "known_error": "On oxides and halides with a U in our tests, it told rightly whether a magnet has a net moment or is an antiferromagnet in 158 of 184, missed measured ordered moments by 0.3 μB on average, and gave an order to 10 of 11 that really have none. Its competing phases and elements may have used any of our builds. Put on one zero, their energies agreed within 0.13 meV per atom in nine of ten, but about one magnetic run in fifty ended in another state."}, "notes": ["The moments are spins alone, and a site's is that within a sphere whose radius is about 0.4 of its atom's shortest bond.", "A label such as Ag1 counts that element's sites, in the structure's order."], "caution": "Some of these results are doubtful; see the notes after them.", "structure": {"cell": {"a": 12.891, "b": 7.17, "c": 6.868, "beta": 117.37}, "sites": [["Ag", "2a", 0, 0, 0], ["Ag", "4f", 0.25, 0.25, 0.5], ["Mn", "2b", 0, 0.5, 0], ["Cl", "4i", 0.2613, 0, 0.2669], ["Cl", "4i", 0.2696, 0, 0.7729], ["Cl", "8j", 0.0079, 0.2459, 0.7592]], "relaxed_in": "r²SCAN+U+rVV10 (U = 1.7 eV on Mn)", "starting_structure": "a calculated one from the Alexandria database"}, "values": {"magnetic_order": "antiferromagnetic", "kind_of_order_is_decided_in_this_method": true, "net_moment_μB_per_formula_unit": 0.0, "site_moments_μB": {"Ag1": [0.34, -0.34], "Ag2": [0.35, -0.35], "Mn": [4.44, -4.44], "Cl1": [0.24, -0.24], "Cl2": [0.19, -0.19], "Cl3": [0.13, -0.13]}, "list_of_orders": [{"order": "the ground state's order (spins opposed in none of the Ag1–Mn pairs at 3.58 Å, all of the Ag1–Ag2 pairs at 3.89 Å and none at 6.03 Å)", "energy_meV_per_magnetic_atom": -9.4}, {"order": "spins opposed in none of the Ag1–Mn pairs at 3.58 Å, half of the Ag1–Ag2 pairs at 3.89 Å and half at 6.03 Å", "energy_meV_per_magnetic_atom": -8.2}, {"order": "spins opposed in none of the Ag1–Mn pairs at 3.58 Å, none of the Ag1–Ag2 pairs at 3.89 Å and all at 6.03 Å", "energy_meV_per_magnetic_atom": -7.3}, {"order": "spins opposed in all of the Ag1–Mn pairs at 3.58 Å, none of the Ag1–Ag2 pairs at 3.89 Å and all at 6.03 Å", "energy_meV_per_magnetic_atom": -4.5}, {"order": "parallel spins", "energy_meV_per_magnetic_atom": 0}, {"order": "Ag opposed to Mn (spins opposed in all of the Ag1–Mn pairs at 3.58 Å, none of the Ag1–Ag2 pairs at 3.89 Å and none at 6.03 Å)", "energy_meV_per_magnetic_atom": 0.3}]}, "ground_state": {"method": "r²SCAN+U+rVV10", "program": "dft", "energy_above_hull_meV_per_atom": 18}, "notes_on_the_results": {"notes": ["By their coarse meshes of k-points, the list's energies can be several meV off.", "Spins are parallel out to 3.59 Å, and opposed in all of the Ag1–Ag2 pairs at 3.90 Å and in all of the Ag2–Mn pairs at 3.90 Å.", "This is the lowest state found from 24 collinear starts. The list's distances and energies, per Ag or Mn atom, are from rougher runs with fewer k-points, on the structure relaxed from parallel spins. With the two compared states relaxed and with the full k-points, this state lies 11.2 meV per Ag or Mn atom below parallel spins. The list leaves out further states, from −4.7 up.", "The electrons with a U may settle in several states, and this is the lowest that a search found in this cell.", "The crystal comes out as a metal with its U, which suits insulators: a U favours moments, and an order of charges or orbitals that would open a gap can be missed."]}}